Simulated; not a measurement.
{"formula": "Ag2Au3Zn4", "space_group": "C2/m", "property": "Bader charges", "method": {"name": "r²SCAN, with Bader's analysis of the density", "program": "our DFT code", "known_error": "In our tests on over 100 crystals, our DFT code's and VASP's mean charges of an element differed by 0.01 e in the median, and by about 0.3 e at most, in perchlorates, where our DFT code's match a calculation with all the electrons."}, "notes": ["Sites are numbered by element in the order of the structure's list, and are given only where an element's atoms differ by 0.05 e or more.", "A Bader charge is not an oxidation state: in a salt it's usually smaller, and in an alloy it also counts how the atoms share the space.", "Our own script averages the atoms' charges, and gives any maximum of the density on a bond between two like atoms of a non-metal or metalloid to those atoms.", "Electrons between the atoms, as in an electride, count as an atom's unless the density has a maximum there.", "The values leave out spin–orbit coupling."], "values": {"mean_charges_e": {"Ag": -0.03, "Au": -0.65, "Zn": 0.5}, "charges_of_unlike_sites_e": {"Au1": -0.83, "Au2": -0.56}, "mean_basin_volumes_Å3": {"Ag": 16.6, "Au": 20.4, "Zn": 12.1}}, "structure": {"cell": {"a": 7.642, "b": 4.474, "c": 8.335, "beta": 88.74}, "sites": [["Ag", "4i", 0.3322, 0, 0.7722], ["Au", "2a", 0, 0, 0], ["Au", "4i", 0.3327, 0, 0.4151], ["Zn", "4i", -0.0005, 0, 0.3347], ["Zn", "4i", 0.3338, 0, 0.0979]], "relaxed_in": "r²SCAN", "starting_structure": "a calculated one from the Alexandria database"}, "ground_state": {"method": "r²SCAN", "program": "our DFT code", "energy_above_hull_meV_per_atom": 15, "magnetic_order": "none"}, "run_times": {"this_property": ["Our DFT code, r²SCAN single point with Bader charges (9 atoms, 605 k-points): 14 s on 16 vCPUs (AMD EPYC)."]}}